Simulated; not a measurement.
{"formula": "Ti6AuBi2", "space_group": "P-62m", "property": "altermagnetism and spin splitting", "method": {"name": "r²SCAN", "program": "dft", "known_error": "Its classing of a given order agreed with a second analysis for all 137 antiferromagnets in our tests, so it is as sure as the calculated order and structure."}, "notes": ["The values leave out spin–orbit coupling."], "caution": "The crystal's structure or ground state is in some doubt; see the notes after the results.", "structure": {"cell": {"a": 7.415, "c": 3.645}, "sites": [["Ti", "3f", 0.3945, 0, 0], ["Ti", "3g", 0.7518, 0, 0.5], ["Au", "1a", 0, 0, 0], ["Bi", "2d", "1/3", "2/3", 0.5]], "relaxed_in": "r²SCAN", "starting_structure": "a calculated one from the Open Quantum Materials Database"}, "values": {"is_altermagnet": false, "largest_spin_moment_within_a_sphere_μB": 0.56}, "ground_state": {"method": "r²SCAN", "program": "dft", "energy_above_hull_meV_per_atom": 98, "magnetic_order": "antiferromagnetic", "kind_of_order_is_decided_in_this_method": false}, "notes_on_the_results": {"notes": ["In the calculated order, spins are opposed in all of the Ti1–Ti1 pairs at 3.64 Å and in all at 3.95 Å. An element's sites are numbered as they come in the structure. The real crystal's pattern can be another.", "It isn't an altermagnet, since a translation takes one spin's atoms to the other's, which makes the two spins' bands the same at every k-point. None of the orders that were searched is one.", "The remaining notes are on the crystal's structure and ground state.", "The magnetic order is undecided, since the lowest states are too close to rank with confidence. DFT often gives a metal weak moments that the real one lacks, so this one's may not be real.", "In its magnetic order, a distortion strains the crystal by up to 0.3%, which is averaged out in the structure that is given."]}}